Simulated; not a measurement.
{"formula": "La2Ti3O9", "space_group": "I23", "property": "refractive index and optical absorption", "method": {"name": "r²SCAN by independent particles, moved to HSE06's gap, without excitons, local fields, phonons or spin–orbit coupling", "program": "dft", "known_error": "In our tests on 54 crystals with direct gaps over 1.2 eV, it missed the refractive index measured below the gap by 3% on average, while Abbe numbers were about a quarter too high, and absorption near the edge was often only half the measured."}, "notes": ["r²SCAN misplaces the f levels of La, so the transitions from or to them are unreliable.", "The onsets share the error of HSE06's gap. In our tests on 25 oxides of early transition metals to which it gave 2 to 4 eV, HSE06 missed the measured gap, mostly an edge of absorption, by 0.4 eV on average, and was usually too wide.", "The remaining notes are on the crystal's structure and ground state.", "The gap in r²SCAN is typically 20 to 30% too narrow, by our tests."], "caution": "The crystal's structure or ground state is in some doubt; see the notes after the results.", "structure": {"cell": {"a": 9.071}, "sites": [["La", "8c", 0.1962, 0.1962, 0.1962], ["Ti", "12e", 0.3437, 0.5, 0], ["O", "12d", 0.3579, 0, 0], ["O", "24f", 0.0288, 0.3234, 0.7129]], "relaxed_in": "r²SCAN", "starting_structure": "a calculated one from the Materials Project"}, "values": {"refractive_index_at_long_wavelengths": 2.16, "electronic_permittivity": 4.65, "refractive_index_at_589_nm": 2.23, "abbe_number": 23, "onset_of_direct_absorption_at_1_per_μm_eV": 4.15, "onset_above_band_gap_eV": 0.69, "onset_of_direct_absorption_at_10_per_μm_eV": 4.65, "direct_absorption_at_589_nm_per_μm": 0, "efficiency_of_an_ideal_solar_cell_0.5_μm_thick_by_direct_absorption_percent": 0.1}, "ground_state": {"method": "r²SCAN", "program": "dft", "energy_above_hull_meV_per_atom": 103, "magnetic_order": "none"}, "notes_on_the_results": {"notes": ["Every transition is moved up by 1.06 eV, which makes the least direct gap 3.46 eV, as in HSE06. That is also its band gap.", "The transition across r²SCAN's least direct gap, at Γ, is weak: its Kane energy 2|p|²/m is 0.04 eV, as a mean over polarisations. That is summed over the 3 transitions within about 0.03 eV of the lowest. The first transition at that point whose mean Kane energy is 1 eV or more lies 1.20 eV higher.", "Direct absorption that is under 1 per μm, but can still matter in a thick piece, begins at the least direct gap of 3.46 eV.", "Up to 10 eV, the mean ε₂, smoothed by 0.1 eV, has peaks of 6.4 at 5.7 eV and 6.8 at 8.4 eV.", "The remaining notes are on the crystal's structure and ground state.", "Another structure of this formula, one from the Materials Project in space group C2, lies 72 meV per atom below the crystal."]}, "run_times": {"this_property": ["HSE06 single point with band energies (28 atoms, 3×3×3 k-mesh, bands at 3 k-points): 37 s on 16 vCPUs (AMD EPYC).", "r²SCAN single point with independent-particle optics (28 atoms, 4×4×4 k-mesh, 272 bands, k·p interpolation between the k-points): 57 s on 4 vCPUs (AMD EPYC).", "r²SCAN single point with independent-particle optics (28 atoms, 4×4×4 k-mesh, 1 k-point for the optics, 118 empty bands): 21 s on 4 vCPUs (AMD EPYC).", "Together these used 15 vCPU-minutes."]}}